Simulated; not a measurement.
{"subject": "A step of wet etching: the Si–C bond of Si(OH)F₂–CH₃, attacked in water by H₃O⁺ (hydrolysis), with 3 further water molecules", "context": "The cluster is a free molecule that stands for one site of a low-k organosilicate, with no lattice to hold it. The etchant is met in acid baths. Clusters and etchants are crossed systematically, so this needn't be a workable etch, and one step's rate isn't a film's etch rate.", "cluster_smiles": "O[Si:1](F)(F)[CH3:2]", "etchant_smiles": "[OH3+:3]", "numbered_atoms": "1 is the centre, 2 leaves it, and 3 or an atom like it attacks. Protons on N, O, S and halogens are free to move, so the names are of the starting forms.", "total_charge": 1, "method": {"search": "A learned potential (OrbMol-v2), with a correction for the solvent that we fitted to DFT, searched at random for the complexes, intermediates and saddles, with protons passing directly or by way of the other molecules. It kept only paths on which the named etchant breaks the named bond, though a water may bind the centre too, and which leave the cluster's other bonds whole. So an attack by another of the molecules, on another bond or on a capping group may be faster. Most of that search ran on a quicker network that we taught to copy the potential, which then refined the lowest. All structures are closed shells, so no path by way of radicals, or of the solid's own electrons and holes, was searched.", "structures_and_vibrations": "B3LYP-D4 in PySCF, in a C-PCM continuum of water with SMD's radii (but at least 2 Å for metals), then converged the lowest candidates, followed each saddle downhill to both its ends by relaxations in short steps, and gave the vibrations, by differences of its forces. Its basis is def2-SVP on H to F, and def2-TZVP on heavier atoms without the main groups' f functions, with diffuse functions on N, chalcogens and halogens. Every structure, vibration and energy here is from DFT or beyond. ", "energies": "Final energies are single points by PySCF, in the def2-TZVPD basis with density fitting, in SMD's continuum of water at 25 °C, with SMD18's radii for Br and I and at least 2 Å for each metal. Elements past Kr have def2's scalar-relativistic core potentials, and there is no other relativity, no spin–orbit coupling and no counterpoise correction. The second continuum is C-PCM, with 1.2 times the van der Waals radii (1.32 Å for H, and at least 2.4 Å for metals) and no surface tensions. The values in a vacuum are on the same structures. There most ions with two or more negative charges don't bind their last electrons, which only the basis holds in. CCSD(T) is a composite estimate of its basis limit in a vacuum, with ωB97M-V's solvation energy added: Hartree–Fock in quadruple zeta, MP2's correlation extrapolated from triple and quadruple zeta (both by PySCF), and Psi4's DLPNO-CCSD(T) less its local MP2 in triple zeta, with its normal cut-offs, but for a tight one on pairs and looser ones on triples. The bases are jun-cc-pV(n+d)Z for H, B to F and Al to Cl, cc-pwCVnZ for the d block, and aug-cc-pwCVnZ less its highest diffuse shell for the heavier p block, with core potentials from Cu on. The d block's outer cores and the heavier p block's d shells are correlated, and other cores are frozen. On 14 small reactions of ours, the local approximation was 0.014 eV (0.6% of their mean size) from canonical CCSD(T) on average, and at most 0.04 eV (3%), and bound every complex a little too weakly.", "charges_and_bond_orders": "Charges, Wiberg's bond orders (both in intrinsic atomic orbitals) and frontier levels are ωB97M-V's in SMD. Atoms are numbered by their lines in that point's own structure, and angles are in degrees.", "free_energies": "A free energy adds to each method's energy the zero-point and thermal terms of a rigid rotor and harmonic oscillator, with Grimme's free-rotor entropy for soft modes, at 1 mol/L. Each state is the lowest arrangement that was found for it, with no symmetry number or entropy of conformers, so values are for one bond. Changes of conformer and of hydrogen bonds, the moves of protons away from an intermediate's centre or within the reactants' and products' complexes, and a metal's uptake of water are all taken to be fast.", "barriers_and_rates": "The barrier is the largest rise in free energy along the path, from the separate reactants, their complex, or any intermediate that is reached before that rise's top. B3LYP-D4, with estimated thermal terms, judges which minima off the path are so reached. But where such a minimum seemed deep enough to raise the barrier, and its way in lay within about 30 kJ/mol of that top, ωB97M-V at 25 °C settles it for all methods. Every method's barrier is along the path that is lowest by ωB97M-V, which needn't be its own lowest. Rates are Eyring's, with no tunnelling or recrossing. The continuum is that of pure water at 25 °C at every temperature, which is a rough stand-in for a hot or concentrated bath, and its own entropy is counted in the energy. Bringing molecules together costs a gas's entropy here, so a barrier from the separate reactants probably grows too fast with temperature, by roughly 15 kJ/mol in 100 K, and these rates give no reliable activation energy."}, "known_errors": "These calculations missed their check against measurements, in every method. On 31 measured rates of molecules in water, ωB97M-V's barriers are 13 kJ/mol (17%) off on average, which is over a hundredfold in rate. It orders 49 of 53 clearly different pairs of molecules' rates rightly, but its differences are about as far off as the measured ones are large. Against 19 etch rates of Si, Ge and their compounds, each taken as one site's barrier, it's 27 kJ/mol (30%) off, and orders only 16 of 21 clear pairs rightly, so it doesn't predict selectivities. Its 22 activation energies are 30 kJ/mol (51%) too low on average. No molecule tested an oxidation, fluoride's attack on Si, or any bond of Si or Ge but Si–O, and nothing tested HfO₂, ZrO₂, a low-k film or any III–V compound but AlN. H₃O⁺ has to stay beside the bond, and one of its own few waters attacks, so its barrier is probably higher than in a bath. Water's own path also runs in such a bath, so a barrier above water's doesn't mean that this etchant slows the step. In our own tests, three new searches in place of the one, with an earlier and less thorough way of following them up, moved 102 barriers by 4 kJ/mol (6%) on average, 13 of them by over 10, and by at most 26. Converging and vibrating the structures again in a triple-zeta basis on every atom moved 21 smaller cases' barriers by 1.2 kJ/mol (1.4%) on average, and by at most 4. The forces leave out the grid's response. Adding it, on a finer grid, moved 34 structures' free energies by 0.3 kJ/mol on average (0.4% of a typical barrier), and by at most 3.", "separate_reactants": {"about": "The zero of every level is the cluster alone at 1 mol/L, and the etchant together with its waters at 1 mol/L, each in the continuum.", "cluster": {"centre": "Si2", "centre's_charge": 1.98, "centre's_neighbours": [{"atoms": "Si2–C1", "group": "CH₃, which leaves", "length_ang": 1.822, "bond_order": 0.84, "charge": -0.96}, {"atoms": "Si2–O3", "group": "OH", "length_ang": 1.622, "bond_order": 0.8, "charge": -0.91, "hydrogen_bonds_accepted": 0, "angle_from_the_leaving_atom": 112}, {"atoms": "Si2–F4", "group": "F", "length_ang": 1.613, "bond_order": 0.63, "charge": -0.59, "hydrogen_bonds_accepted": 0, "angle_from_the_leaving_atom": 112}, {"atoms": "Si2–F5", "group": "F", "length_ang": 1.613, "bond_order": 0.63, "charge": -0.59, "hydrogen_bonds_accepted": 0, "angle_from_the_leaving_atom": 112}], "highest_filled_eV": -12.235, "lowest_empty_eV": 0.772}, "etchant_with_its_waters": {"molecules": "H₃O⁺ + 3 H₂O", "highest_filled_eV": -12.24, "imaginary_modes_counted_as_real_per_cm": ["30i"]}}, "mechanism": "associative: the centre takes a new group, and the bond breaks afterwards", "lowest_path_found": [{"point": "the reactants' complex", "molecules": "SiCH₄OF₂ + H₃O⁺ + 3 H₂O", "free_energy_at_25_C_kJ_per_mol": {"ωB97M-V": 32.4, "PBE0-D3(BJ)": 27.8, "r²SCAN-D4": 27.8, "LC-ωPBE-D3(BJ)": 34.9, "CCSD(T)": 33.8, "ωB97M-V in C-PCM": 37.2}, "energy_without_thermal_terms_by_ωB97M-V_kJ_per_mol": -28.4, "centre": "Si2", "centre's_charge": 1.95, "centre's_neighbours": [{"atoms": "Si2–C5", "group": "CH₃, which leaves", "length_ang": 1.822, "bond_order": 0.84, "charge": -0.95}, {"atoms": "Si2–O1", "group": "OH", "length_ang": 1.606, "bond_order": 0.85, "charge": -0.92, "hydrogen_bonds_accepted": 0, "angle_from_the_leaving_atom": 113}, {"atoms": "Si2–F3", "group": "F", "length_ang": 1.623, "bond_order": 0.61, "charge": -0.57, "hydrogen_bonds_accepted": 1, "angle_from_the_leaving_atom": 110}, {"atoms": "Si2–F4", "group": "F", "length_ang": 1.623, "bond_order": 0.61, "charge": -0.57, "hydrogen_bonds_accepted": 1, "angle_from_the_leaving_atom": 111}]}, {"point": "saddle 1", "what": "Between the two ends of its descents, Si2–O7 forms and H14 moves from O6 to O1.", "unstable_mode_per_cm": "411i", "that_mode_mostly_changes": ["O6–H14", "O1–H14"], "free_energy_at_25_C_kJ_per_mol": {"ωB97M-V": 67.4, "PBE0-D3(BJ)": 67.5, "r²SCAN-D4": 61.4, "LC-ωPBE-D3(BJ)": 68.8, "CCSD(T)": 73.2, "ωB97M-V in C-PCM": 73.4}, "energy_without_thermal_terms_by_ωB97M-V_kJ_per_mol": 6.3, "note": "By ωB97M-V, with the thermal terms, it lies under a neighbouring minimum, and so is no barrier from that side.", "centre": "Si2", "centre's_charge": 1.91, "centre's_neighbours": [{"atoms": "Si2–C5", "group": "CH₃, which leaves", "length_ang": 1.848, "bond_order": 0.82, "charge": -0.94}, {"atoms": "Si2–O1", "group": "OH₂", "length_ang": 1.691, "bond_order": 0.64, "charge": -0.77, "hydrogen_bonds_accepted": 0, "angle_from_the_leaving_atom": 122}, {"atoms": "Si2–F3", "group": "F", "length_ang": 1.667, "bond_order": 0.55, "charge": -0.63, "hydrogen_bonds_accepted": 0, "angle_from_the_leaving_atom": 99}, {"atoms": "Si2–F4", "group": "F", "length_ang": 1.626, "bond_order": 0.62, "charge": -0.59, "hydrogen_bonds_accepted": 0, "angle_from_the_leaving_atom": 122}, {"atoms": "Si2–O7", "group": "OH₂", "length_ang": 2.028, "bond_order": 0.32, "charge": -0.7, "hydrogen_bonds_accepted": 0, "angle_from_the_leaving_atom": 87}], "other_changing_bonds": [{"atoms": "O1–H14", "length_ang": 1.167, "bond_order": 0.45}, {"atoms": "O6–H14", "length_ang": 1.249, "bond_order": 0.38}], "other_imaginary_modes_counted_as_real_per_cm": ["94i"]}, {"point": "intermediate 1", "what": "an adduct", "molecules": "SiCH₇O₂F₂⁺ + 3 H₂O", "free_energy_at_25_C_kJ_per_mol": {"ωB97M-V": 67.5, "PBE0-D3(BJ)": 68.2, "r²SCAN-D4": 63.0, "LC-ωPBE-D3(BJ)": 69.0, "CCSD(T)": 72.1, "ωB97M-V in C-PCM": 72.3}, "energy_without_thermal_terms_by_ωB97M-V_kJ_per_mol": 3.5, "centre": "Si2", "centre's_charge": 1.92, "centre's_neighbours": [{"atoms": "Si2–C5", "group": "CH₃, which leaves", "length_ang": 1.846, "bond_order": 0.82, "charge": -0.94}, {"atoms": "Si2–O1", "group": "OH₂", "length_ang": 1.709, "bond_order": 0.61, "charge": -0.74, "hydrogen_bonds_accepted": 0, "angle_from_the_leaving_atom": 121}, {"atoms": "Si2–F3", "group": "F", "length_ang": 1.627, "bond_order": 0.62, "charge": -0.59, "hydrogen_bonds_accepted": 0, "angle_from_the_leaving_atom": 122}, {"atoms": "Si2–F4", "group": "F", "length_ang": 1.666, "bond_order": 0.55, "charge": -0.63, "hydrogen_bonds_accepted": 0, "angle_from_the_leaving_atom": 99}, {"atoms": "Si2–O9", "group": "OH₂", "length_ang": 1.983, "bond_order": 0.35, "charge": -0.7, "hydrogen_bonds_accepted": 0, "angle_from_the_leaving_atom": 88}]}, {"point": "saddle 2", "what": "Between the two ends of its descents, Si2–C5 breaks, H15 moves from O6 to C5, H16 moves from O1 to O6 and H20 moves from O8 to O9.", "unstable_mode_per_cm": "1187i", "that_mode_mostly_changes": ["O6–H15", "C5–H15"], "free_energy_at_25_C_kJ_per_mol": {"ωB97M-V": 191.4, "PBE0-D3(BJ)": 185.9, "r²SCAN-D4": 171.3, "LC-ωPBE-D3(BJ)": 188.3, "CCSD(T)": 202.1, "ωB97M-V in C-PCM": 197.3}, "energy_without_thermal_terms_by_ωB97M-V_kJ_per_mol": 138.6, "centre": "Si2", "centre's_charge": 1.95, "centre's_neighbours": [{"atoms": "Si2–C5", "group": "CH₄, which leaves", "length_ang": 2.011, "bond_order": 0.48, "charge": -0.9}, {"atoms": "Si2–O1", "group": "OH", "length_ang": 1.654, "bond_order": 0.75, "charge": -0.9, "hydrogen_bonds_accepted": 0, "angle_from_the_leaving_atom": 124}, {"atoms": "Si2–F3", "group": "F", "length_ang": 1.674, "bond_order": 0.53, "charge": -0.63, "hydrogen_bonds_accepted": 0, "angle_from_the_leaving_atom": 87}, {"atoms": "Si2–F4", "group": "F", "length_ang": 1.666, "bond_order": 0.53, "charge": -0.63, "hydrogen_bonds_accepted": 0, "angle_from_the_leaving_atom": 88}, {"atoms": "Si2–O8", "group": "OH₂", "length_ang": 1.721, "bond_order": 0.58, "charge": -0.72, "hydrogen_bonds_accepted": 0, "angle_from_the_leaving_atom": 117}], "other_changing_bonds": [{"atoms": "C5–H15", "length_ang": 1.334, "bond_order": 0.44}, {"atoms": "O6–H15", "length_ang": 1.319, "bond_order": 0.33}, {"atoms": "O8–H20", "length_ang": 1.038, "bond_order": 0.61}, {"atoms": "O9–H20", "length_ang": 1.49, "bond_order": 0.2}], "other_imaginary_modes_counted_as_real_per_cm": ["71i"]}, {"point": "the products' complex", "molecules": "SiH₂O₂F₂ + CH₄ + H₃O⁺ + 2 H₂O", "energy_without_thermal_terms_by_ωB97M-V_kJ_per_mol": -94.2, "centre": "Si2", "centre's_charge": 2.08, "centre's_neighbours": [{"atoms": "Si2–C5", "group": "CH₄, which leaves", "length_ang": 3.786, "bond_order": 0, "charge": -0.67}, {"atoms": "Si2–O1", "group": "OH", "length_ang": 1.591, "bond_order": 0.84, "charge": -0.92, "hydrogen_bonds_accepted": 0}, {"atoms": "Si2–F3", "group": "F", "length_ang": 1.596, "bond_order": 0.64, "charge": -0.57, "hydrogen_bonds_accepted": 0}, {"atoms": "Si2–F4", "group": "F", "length_ang": 1.596, "bond_order": 0.65, "charge": -0.58, "hydrogen_bonds_accepted": 0}, {"atoms": "Si2–O9", "group": "OH", "length_ang": 1.625, "bond_order": 0.74, "charge": -0.88, "hydrogen_bonds_accepted": 1}]}], "barrier": {"that_range_as_percent_of_ωB97M-V's_barrier": 16, "by_ωB97M-V_it_runs": "from the separate reactants to saddle 2", "its_parts_by_ωB97M-V_kJ_per_mol": {"energy_in_a_vacuum": 126.9, "the_continuum": 11.6, "zero_point_energy": -1.4, "thermal_enthalpy": -2.8, "minus_T_times_entropy": 57.0}}, "rates": [{"celsius": 25, "barrier_by_ωB97M-V_kJ_per_mol": 191.4, "log10_of_the_rate_per_second_with_1_mol_per_L_of_etchant": {"ωB97M-V": -20.7, "PBE0-D3(BJ)": -19.8, "r²SCAN-D4": -17.2, "LC-ωPBE-D3(BJ)": -20.2, "CCSD(T)": -22.6, "ωB97M-V in C-PCM": -21.8}, "log10_of_the_dilute_rate_constant_from_the_separate_reactants_by_ωB97M-V_L_per_mol_s": -20.7}, {"celsius": 80, "barrier_by_ωB97M-V_kJ_per_mol": 202.1, "log10_of_the_rate_per_second_with_1_mol_per_L_of_etchant": {"ωB97M-V": -17.0, "PBE0-D3(BJ)": -16.2, "r²SCAN-D4": -14.1, "LC-ωPBE-D3(BJ)": -16.6, "CCSD(T)": -18.6, "ωB97M-V in C-PCM": -17.9}}, {"celsius": 160, "barrier_by_ωB97M-V_kJ_per_mol": 217.6, "log10_of_the_rate_per_second_with_1_mol_per_L_of_etchant": {"ωB97M-V": -13.3, "PBE0-D3(BJ)": -12.6, "r²SCAN-D4": -10.9, "LC-ωPBE-D3(BJ)": -12.9, "CCSD(T)": -14.6, "ωB97M-V in C-PCM": -14.0}}], "another_path": {"mechanism": "associative: the centre takes a new group, and the bond breaks afterwards", "points": ["the reactants' complex", {"point": "saddle 3", "what": "Between the two ends of its descents, Si2–O7 forms, Si2–O9 forms and H10 moves from O8 to O1.", "unstable_mode_per_cm": "77i", "that_mode_mostly_changes": ["Si2–O9"], "free_energy_at_25_C_kJ_per_mol": {"ωB97M-V": 99.5, "PBE0-D3(BJ)": 107.7, "r²SCAN-D4": 99.8, "LC-ωPBE-D3(BJ)": 106.3, "CCSD(T)": 106.4, "ωB97M-V in C-PCM": 102.0}, "energy_without_thermal_terms_by_ωB97M-V_kJ_per_mol": 36.1, "centre": "Si2", "centre's_charge": 1.89, "centre's_neighbours": [{"atoms": "Si2–C5", "group": "CH₃, which leaves", "length_ang": 1.851, "bond_order": 0.83, "charge": -0.91}, {"atoms": "Si2–O1", "group": "OH₂", "length_ang": 1.782, "bond_order": 0.52, "charge": -0.72, "hydrogen_bonds_accepted": 0, "angle_from_the_leaving_atom": 97}, {"atoms": "Si2–F3", "group": "F", "length_ang": 1.627, "bond_order": 0.61, "charge": -0.58, "hydrogen_bonds_accepted": 0, "angle_from_the_leaving_atom": 146}, {"atoms": "Si2–F4", "group": "F", "length_ang": 1.629, "bond_order": 0.6, "charge": -0.6, "hydrogen_bonds_accepted": 0, "angle_from_the_leaving_atom": 110}, {"atoms": "Si2–O7", "group": "OH₂", "length_ang": 2.025, "bond_order": 0.33, "charge": -0.68, "hydrogen_bonds_accepted": 0, "angle_from_the_leaving_atom": 87}, {"atoms": "Si2–O9", "group": "OH₂", "length_ang": 2.745, "bond_order": 0.09, "charge": -0.79, "hydrogen_bonds_accepted": 0, "angle_from_the_leaving_atom": 77}], "other_changing_bonds": [{"atoms": "O1–H10", "length_ang": 1.105, "bond_order": 0.52}, {"atoms": "O8–H10", "length_ang": 1.337, "bond_order": 0.31}]}, {"point": "intermediate 2", "what": "an adduct", "molecules": "SiCH₉O₃F₂⁺ + 2 H₂O", "free_energy_at_25_C_kJ_per_mol": {"ωB97M-V": 90.0, "PBE0-D3(BJ)": 99.7, "r²SCAN-D4": 92.1, "LC-ωPBE-D3(BJ)": 94.5, "CCSD(T)": 97.9, "ωB97M-V in C-PCM": 96.0}, "energy_without_thermal_terms_by_ωB97M-V_kJ_per_mol": 13.6, "centre": "Si2", "centre's_charge": 1.84, "centre's_neighbours": [{"atoms": "Si2–C5", "group": "CH₃, which leaves", "length_ang": 1.88, "bond_order": 0.78, "charge": -0.92}, {"atoms": "Si2–O1", "group": "OH₂", "length_ang": 1.848, "bond_order": 0.45, "charge": -0.7, "hydrogen_bonds_accepted": 0, "angle_from_the_leaving_atom": 96}, {"atoms": "Si2–F3", "group": "F", "length_ang": 1.674, "bond_order": 0.54, "charge": -0.62, "hydrogen_bonds_accepted": 0, "angle_from_the_leaving_atom": 170}, {"atoms": "Si2–F4", "group": "F", "length_ang": 1.674, "bond_order": 0.54, "charge": -0.63, "hydrogen_bonds_accepted": 0, "angle_from_the_leaving_atom": 97}, {"atoms": "Si2–O7", "group": "OH₂", "length_ang": 1.957, "bond_order": 0.36, "charge": -0.66, "hydrogen_bonds_accepted": 0, "angle_from_the_leaving_atom": 90}, {"atoms": "Si2–O9", "group": "OH₂", "length_ang": 1.943, "bond_order": 0.37, "charge": -0.69, "hydrogen_bonds_accepted": 0, "angle_from_the_leaving_atom": 89}]}, {"point": "saddle 4", "what": "Between the two ends of its descents, Si2–O8 breaks, H15 moves from O1 to O6 and H21 moves from O9 to O8.", "unstable_mode_per_cm": "106i", "that_mode_mostly_changes": ["Si2–O8", "O8–H21"], "free_energy_at_25_C_kJ_per_mol": {"ωB97M-V": 155.0, "PBE0-D3(BJ)": 169.8, "r²SCAN-D4": 159.9, "LC-ωPBE-D3(BJ)": 165.3, "CCSD(T)": 164.0, "ωB97M-V in C-PCM": 171.1}, "energy_without_thermal_terms_by_ωB97M-V_kJ_per_mol": 86.3, "centre": "Si2", "centre's_charge": 1.85, "centre's_neighbours": [{"atoms": "Si2–C5", "group": "CH₃, which leaves", "length_ang": 1.86, "bond_order": 0.78, "charge": -0.93}, {"atoms": "Si2–O1", "group": "OH", "length_ang": 1.683, "bond_order": 0.7, "charge": -0.92, "hydrogen_bonds_accepted": 0, "angle_from_the_leaving_atom": 108}, {"atoms": "Si2–F3", "group": "F", "length_ang": 1.719, "bond_order": 0.47, "charge": -0.56, "hydrogen_bonds_accepted": 1, "angle_from_the_leaving_atom": 101}, {"atoms": "Si2–F4", "group": "F", "length_ang": 1.668, "bond_order": 0.56, "charge": -0.62, "hydrogen_bonds_accepted": 0, "angle_from_the_leaving_atom": 102}, {"atoms": "Si2–O8", "group": "OH₂", "length_ang": 2.456, "bond_order": 0.16, "charge": -0.75, "hydrogen_bonds_accepted": 0, "angle_from_the_leaving_atom": 165}, {"atoms": "Si2–O9", "group": "OH₂", "length_ang": 1.978, "bond_order": 0.36, "charge": -0.67, "hydrogen_bonds_accepted": 0, "angle_from_the_leaving_atom": 95}], "other_changing_bonds": [{"atoms": "O8–H21", "length_ang": 2.003, "bond_order": 0.04}]}, {"point": "intermediate 3", "what": "an adduct", "molecules": "SiCH₅O₂F₂⁻ + 2 H₃O⁺ + H₂O", "free_energy_at_25_C_kJ_per_mol": {"ωB97M-V": 78.2, "PBE0-D3(BJ)": 75.0, "r²SCAN-D4": 67.0, "LC-ωPBE-D3(BJ)": 76.7, "CCSD(T)": 87.7, "ωB97M-V in C-PCM": 89.5}, "energy_without_thermal_terms_by_ωB97M-V_kJ_per_mol": 11.6, "centre": "Si2", "centre's_charge": 1.89, "centre's_neighbours": [{"atoms": "Si2–C5", "group": "CH₃, which leaves", "length_ang": 1.863, "bond_order": 0.78, "charge": -0.94}, {"atoms": "Si2–O1", "group": "OH", "length_ang": 1.718, "bond_order": 0.62, "charge": -0.81, "hydrogen_bonds_accepted": 1, "angle_from_the_leaving_atom": 121}, {"atoms": "Si2–F3", "group": "F", "length_ang": 1.729, "bond_order": 0.48, "charge": -0.66, "hydrogen_bonds_accepted": 0, "angle_from_the_leaving_atom": 95}, {"atoms": "Si2–F4", "group": "F", "length_ang": 1.71, "bond_order": 0.48, "charge": -0.66, "hydrogen_bonds_accepted": 0, "angle_from_the_leaving_atom": 94}, {"atoms": "Si2–O6", "group": "OH", "length_ang": 1.718, "bond_order": 0.62, "charge": -0.81, "hydrogen_bonds_accepted": 1, "angle_from_the_leaving_atom": 121}]}, {"point": "saddle 5", "what": "Between the two ends of its descents, Si2–C5 breaks and H14 moves from O6 to C5.", "unstable_mode_per_cm": "1224i", "that_mode_mostly_changes": ["O6–H14", "C5–H14"], "free_energy_at_25_C_kJ_per_mol": {"ωB97M-V": 194.5, "PBE0-D3(BJ)": 187.3, "r²SCAN-D4": 173.5, "LC-ωPBE-D3(BJ)": 192.0, "CCSD(T)": 207.7, "ωB97M-V in C-PCM": 208.0}, "energy_without_thermal_terms_by_ωB97M-V_kJ_per_mol": 127.4, "centre": "Si2", "centre's_charge": 1.94, "centre's_neighbours": [{"atoms": "Si2–C5", "group": "CH₄, which leaves", "length_ang": 2.029, "bond_order": 0.46, "charge": -0.9}, {"atoms": "Si2–O1", "group": "OH", "length_ang": 1.692, "bond_order": 0.65, "charge": -0.82, "hydrogen_bonds_accepted": 1, "angle_from_the_leaving_atom": 126}, {"atoms": "Si2–F3", "group": "F", "length_ang": 1.672, "bond_order": 0.52, "charge": -0.64, "hydrogen_bonds_accepted": 0, "angle_from_the_leaving_atom": 87}, {"atoms": "Si2–F4", "group": "F", "length_ang": 1.692, "bond_order": 0.51, "charge": -0.64, "hydrogen_bonds_accepted": 0, "angle_from_the_leaving_atom": 86}, {"atoms": "Si2–O7", "group": "OH", "length_ang": 1.658, "bond_order": 0.74, "charge": -0.91, "hydrogen_bonds_accepted": 0, "angle_from_the_leaving_atom": 116}], "other_changing_bonds": [{"atoms": "C5–H14", "length_ang": 1.334, "bond_order": 0.45}, {"atoms": "O6–H14", "length_ang": 1.315, "bond_order": 0.33}]}, "the products' complex"], "barrier_at_25_C_kJ_per_mol": {"ωB97M-V": 194.5, "PBE0-D3(BJ)": 187.3, "r²SCAN-D4": 173.5, "LC-ωPBE-D3(BJ)": 192.0, "CCSD(T)": 207.7, "ωB97M-V in C-PCM": 208.0}}, "net_reaction": {"about": "That bond's reaction with the neutral reagent, between separate molecules in the continuum with no explicit water, each at 1 mol/L but for water, which is pure. Against eight measured equilibria, ωB97M-V's net reactions are 28 kJ/mol (109%) too favourable for the four in which HF replaces a borate's OH, and 6 (47%) off on average for the rest.", "smiles": "C[Si](O)(F)F + O >> C + O[Si](O)(F)F", "free_energy_at_25_C_kJ_per_mol": {"ωB97M-V": -88.0, "PBE0-D3(BJ)": -82.9, "r²SCAN-D4": -93.2, "LC-ωPBE-D3(BJ)": -83.0, "CCSD(T)": -90.8, "ωB97M-V in C-PCM": -96.9}, "energy_without_thermal_terms_by_ωB97M-V_kJ_per_mol": -77.3}, "other_saddles_or_held_points": {"about": "These are the structures' own B3LYP-D4 energies, with no thermal terms, above the reactants' complex. None is on the paths above.", "list": [{"between": ["the reactants' complex", "an adduct"], "is_a_saddle": true, "energy_kJ_per_mol": 33.4, "changing_bonds_ang": ["Si–O 2.27"]}, {"between": ["the reactants' complex", "an adduct"], "is_a_saddle": true, "energy_kJ_per_mol": 91.6, "changing_bonds_ang": ["Si–O 2.24", "Si–O 1.98"]}, {"between": ["an adduct", "a side reaction's product"], "is_a_saddle": true, "energy_kJ_per_mol": 117.4, "changing_bonds_ang": ["Si–F 1.78", "F–H 1.84"]}, {"between": ["intermediate 3", "an adduct"], "is_a_saddle": true, "energy_kJ_per_mol": 142.3, "changing_bonds_ang": ["Si–O 2.44", "O–H 2.03"]}, {"between": ["the products' complex", "an adduct"], "is_a_saddle": true, "energy_kJ_per_mol": 171.3, "changing_bonds_ang": ["Si–C 2.03", "C–H 1.33", "O–H 1.32", "O–H 1.43", "O–H 1.06"]}]}, "starts_in_the_search": 8738, "series": ["Si–CH₃, with OH or F on the centre, in which what changes is the number of F groups on the centre", "Si(OH)F₂–CH₃ with each etchant"], "structures_ang": {"the separate cluster": ["C -0.295 -0.477 1.139", "Si 0.006 0.411 -0.424", "O 0.866 -0.481 -1.469", "F 0.760 1.815 -0.174", "F -1.375 0.869 -1.122", "H -0.881 0.151 1.828", "H 0.661 -0.735 1.622", "H -0.852 -1.408 0.948", "H 1.111 -0.146 -2.347"], "the reactants' complex": ["O 1.590 1.110 0.125", "Si 0.949 0.753 -1.303", "F 0.769 -0.854 -1.445", "F -0.591 1.262 -1.358", "C 1.901 1.411 -2.711", "O 0.025 -2.850 0.483", "O -1.385 -1.122 1.736", "O -2.828 0.033 -0.036", "O 0.409 0.636 2.503", "H 1.154 0.930 0.999", "H 1.431 1.122 -3.663", "H 1.949 2.510 -2.658", "H 2.929 1.015 -2.691", "H 0.349 -2.374 -0.303", "H -3.467 0.665 0.331", "H -0.484 -3.602 0.139", "H -0.720 -0.444 2.078", "H -0.847 -1.845 1.237", "H -1.984 -0.648 1.047", "H -2.215 0.567 -0.573", "H 1.027 0.284 3.166", "H 0.037 1.443 2.899"], "saddle 1": ["O -0.205 -0.640 -0.550", "Si 0.290 -0.810 1.058", "F -0.427 -2.308 1.205", "F -0.715 -0.119 2.134", "C 2.023 -1.271 1.501", "O -0.417 1.347 -1.910", "O 0.961 1.096 0.891", "O -1.457 -2.482 -1.836", "O -0.805 2.996 0.171", "H -0.698 -1.410 -1.007", "H 2.748 -0.830 0.801", "H 2.259 -0.883 2.506", "H 2.155 -2.362 1.510", "H -0.291 0.321 -1.208", "H -0.656 2.076 -1.277", "H -1.169 1.242 -2.517", "H 1.709 1.245 0.288", "H 0.311 1.831 0.718", "H -2.371 -2.588 -1.523", "H -1.058 -3.362 -1.735", "H -0.511 3.922 0.180", "H -1.677 2.992 0.598"], "intermediate 1": ["O 0.014 -0.464 0.984", "Si 1.350 0.447 0.433", "F 1.785 1.669 1.417", "F 2.408 -0.617 1.158", "C 1.943 0.325 -1.310", "O -2.375 -0.243 0.354", "O -1.780 1.010 -2.009", "O 0.158 -2.566 2.383", "O 0.006 1.763 -0.194", "H 0.138 -1.323 1.555", "H 2.446 1.264 -1.593", "H 2.652 -0.504 -1.434", "H 1.101 0.183 -2.005", "H -2.369 0.121 -0.562", "H -1.016 -0.350 0.717", "H -2.787 -1.120 0.295", "H -2.325 1.700 -2.422", "H -1.432 0.476 -2.742", "H 0.353 -2.366 3.313", "H 0.863 -3.174 2.103", "H -0.498 2.248 0.481", "H -0.637 1.519 -0.923"], "saddle 2": ["O 0.015 1.956 -0.833", "Si 0.182 0.412 -0.264", "F -0.693 -0.300 -1.501", "F 1.106 0.914 1.028", "C 1.687 -0.826 -0.757", "O 2.595 1.335 -1.935", "O -0.910 0.193 3.354", "O -0.992 -0.175 0.850", "O -3.164 -1.341 0.301", "H -0.539 2.052 -1.622", "H 1.098 -1.448 -0.050", "H 2.680 -0.822 -0.283", "H 1.665 -1.387 -1.700", "H 2.750 1.069 -2.860", "H 1.976 0.356 -1.305", "H 1.987 2.098 -1.969", "H -0.162 -0.265 3.772", "H -1.702 -0.173 3.783", "H -0.935 -0.030 1.874", "H -1.870 -0.655 0.575", "H -3.033 -2.165 -0.197", "H -3.740 -0.797 -0.261"], "the products' complex": ["O 2.433 -0.667 -0.050", "Si 2.344 0.748 -0.772", "F 2.499 1.959 0.256", "F 3.605 0.919 -1.736", "C -0.334 0.994 1.893", "O -1.052 -0.847 -1.344", "O 0.352 -2.340 0.262", "O -3.044 0.171 -0.151", "O 0.963 0.908 -1.614", "H 1.669 -1.288 0.100", "H -0.104 -0.005 1.500", "H -1.236 0.941 2.520", "H 0.511 1.357 2.495", "H -0.511 1.684 1.055", "H -1.862 -0.412 -0.859", "H -0.600 -1.493 -0.706", "H 0.024 -2.404 1.175", "H 0.522 -3.253 -0.024", "H -0.374 -0.137 -1.520", "H -2.797 0.970 0.344", "H 0.730 1.740 -2.059", "H -3.739 0.456 -0.767"], "saddle 3": ["O 1.120 1.120 0.862", "Si -0.081 0.018 1.584", "F -1.040 1.263 2.002", "F 0.757 -0.237 2.957", "C 0.174 -1.399 0.420", "O -0.098 0.028 -2.889", "O -1.635 -1.035 2.342", "O 1.882 1.148 -1.457", "O -1.596 0.725 -0.593", "H 1.460 1.107 -0.189", "H -0.755 -1.695 -0.082", "H 0.534 -2.258 1.010", "H 0.929 -1.165 -0.341", "H -2.060 -0.690 3.147", "H -0.302 0.423 -3.752", "H -0.023 -0.926 -3.053", "H -1.535 -1.995 2.466", "H 1.180 2.028 1.206", "H 2.701 0.636 -1.557", "H 1.206 0.710 -2.044", "H -1.682 1.689 -0.606", "H -1.136 0.504 -1.431"], "intermediate 2": ["O 1.165 1.174 0.822", "Si -0.214 0.065 1.353", "F -0.981 1.387 2.036", "F 0.547 -0.276 2.803", "C 0.378 -1.449 0.409", "O -0.318 -0.005 -2.613", "O -1.816 -0.904 1.923", "O 1.946 1.176 -1.584", "O -1.244 0.602 -0.205", "H 1.506 1.168 -0.162", "H -0.363 -1.813 -0.318", "H 0.590 -2.269 1.113", "H 1.309 -1.238 -0.138", "H -2.312 -0.529 2.672", "H -0.768 0.397 -3.374", "H -0.291 -0.958 -2.798", "H -1.729 -1.859 2.088", "H 1.118 2.098 1.120", "H 2.739 0.632 -1.713", "H 1.225 0.721 -2.080", "H -1.555 1.523 -0.225", "H -0.932 0.359 -1.127"], "saddle 4": ["O 1.436 0.421 0.534", "Si 0.715 -0.035 -0.917", "F -0.441 -0.948 -0.031", "F 1.214 1.306 -1.775", "C 1.746 -1.389 -1.666", "O -0.363 -1.225 2.448", "O -2.216 1.275 2.065", "O -1.041 1.597 -0.382", "O -0.722 -0.149 -2.272", "H 2.080 1.138 0.455", "H 1.415 -1.662 -2.680", "H 1.716 -2.296 -1.043", "H 2.796 -1.060 -1.731", "H -0.550 -2.156 2.687", "H 0.535 -1.002 2.770", "H -0.375 -1.125 1.426", "H -1.729 0.630 2.602", "H -2.246 2.077 2.609", "H -0.690 2.499 -0.430", "H -1.438 1.508 0.520", "H -1.409 0.501 -2.018", "H -0.436 0.093 -3.171"], "intermediate 3": ["O -1.796 0.098 -0.203", "Si -0.683 -0.962 -0.972", "F -1.772 -2.264 -0.641", "F 0.397 0.363 -1.038", "C -0.698 -1.196 -2.820", "O 0.483 -1.750 0.013", "O 1.217 1.749 2.034", "O -1.197 2.112 1.045", "O 2.162 -0.625 1.389", "H -2.610 -0.315 0.125", "H -1.064 -0.276 -3.307", "H 0.330 -1.358 -3.183", "H -1.323 -2.037 -3.149", "H 1.422 -1.125 0.752", "H -0.264 2.000 1.421", "H 0.207 -2.601 0.390", "H 1.205 1.853 3.002", "H 1.817 2.445 1.712", "H -1.461 1.218 0.465", "H -1.181 2.882 0.448", "H 2.986 -0.506 0.882", "H 1.822 0.296 1.634"], "saddle 5": ["O 0.360 1.375 -0.774", "Si 0.602 -0.140 -1.487", "F -1.007 -0.511 -1.223", "F 2.272 0.124 -1.559", "C 1.049 -1.861 -0.510", "O 0.876 -0.422 1.649", "O 0.423 -0.265 -3.131", "O -1.608 2.104 0.558", "O -1.720 0.152 2.233", "H 1.142 1.940 -0.674", "H 0.291 -2.497 -0.032", "H 2.072 -2.120 -0.207", "H 1.004 -2.172 -1.575", "H 0.918 -0.934 0.439", "H 1.356 0.423 1.693", "H -0.066 -0.223 1.900", "H 1.234 -0.121 -3.642", "H -0.786 1.814 -0.044", "H -2.402 2.163 -0.005", "H -1.753 1.353 1.236", "H -1.920 0.383 3.156", "H -2.335 -0.564 2.000"]}, "run_times": ["search by a learned potential (OrbMol-v2) plus a model of solvation, 2 runs (13 to 22 atoms): 310 to 1,222 s each on 16 vCPUs (AMD EPYC).", "convergence of saddles, with the descents to their ends, by B3LYP-D4 in C-PCM water, in PySCF, 13 runs (22 atoms): 294 to 1,453 s each on 8 vCPUs (AMD EPYC, Intel Xeon).", "relaxation of the lowest candidates by B3LYP-D4 in C-PCM water, in PySCF, 5 runs (22 atoms): 153 to 282 s each on 8 vCPUs (AMD EPYC, Intel Xeon).", "vibrations by B3LYP-D4 in C-PCM water, in PySCF, 10 runs (22 atoms): 301 to 535 s each on 16 vCPUs (AMD EPYC, Intel Xeon).", "search by a learned potential (OrbMol-v2) plus a model of solvation, 4 runs (3 to 9 atoms): 10 to 171 s each on 4 vCPUs (AMD EPYC).", "relaxation of the lowest candidates by B3LYP-D4 in C-PCM water, in PySCF, 5 runs (3 to 13 atoms): 17 to 107 s each on 4 vCPUs (AMD EPYC, Intel Xeon).", "vibrations by B3LYP-D4 in C-PCM water, in PySCF, 5 runs (3 to 13 atoms): 7 to 149 s each on 4 vCPUs (AMD EPYC, Intel Xeon).", "def2-TZVPD single points in PySCF, in four functionals in SMD water, and in ωB97M-V also in C-PCM and a vacuum, 15 runs (3 to 22 atoms): 18 to 515 s each on 4 vCPUs (AMD EPYC, Intel Xeon)."]}